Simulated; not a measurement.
{"formula": "MgCo2Al", "space_group": "P4/mmm", "property": "electric field gradients and quadrupole couplings", "method": {"name": "r²SCAN", "program": "dft", "known_error": "In our tests on 74 crystals, none a known magnet or with a U, 83 quadrupole couplings lay typically 10% from the measured ones, but small ones can be far off, and in four salts with nearly degenerate d orbitals Fe's Mössbauer splittings were mostly 1.6 to 3 times too large."}, "notes": ["The gradients are for atoms at rest. Vzz is the tensor's principal value of largest size. A coupling is the size of eQVzz/h, for the isotope's tabulated quadrupole moment Q (Stone, IAEA, INDC(NDS)-0833, 2021).", "The gradients are those of the magnetic state, whose order, uneven filling of the orbitals or slight distortion can give a site a gradient or an asymmetry that the structure's symmetry forbids. Where it makes a site's atoms differ, the largest is given. An NQR line leaves out the hyperfine field of that order, which would split it.", "The remaining notes are on the crystal's structure and ground state.", "r²SCAN puts the magnetic metals Cr, Fe and Co too low in energy beside many of their compounds, so one that has been made can seem unstable, most of all where that element is among its competing phases.", "r²SCAN can give a metal moments that are too large, or that the real one lacks, and can choose the wrong order."], "caution": "Some of these results are doubtful; see the notes after them.", "values": {"sites": {"Mg": {"Vzz_1e21_V_per_m2": -0.1, "asymmetry": 0.0, "isotope": "25Mg", "quadrupole_coupling_size_MHz": 0.458, "highest_NQR_line_MHz": 0.137}, "Co": {"Vzz_1e21_V_per_m2": -2.37, "asymmetry": 0.0, "isotope": "59Co", "quadrupole_coupling_size_MHz": 24.1, "highest_NQR_line_MHz": 5.16}, "Al": {"Vzz_1e21_V_per_m2": -0.43, "asymmetry": 0.0, "Vzz_axis": "along c", "isotope": "27Al", "quadrupole_coupling_size_MHz": 1.51, "highest_NQR_line_MHz": 0.454}}}, "structure": {"cell": {"a": 2.901, "c": 6.17}, "sites": [["Mg", "1a", 0, 0, 0], ["Co", "2h", 0.5, 0.5, 0.2737], ["Al", "1b", 0, 0, 0.5]], "relaxed_in": "r²SCAN", "starting_structure": "a guess, made by putting other elements into a known structure and scaling its cell"}, "ground_state": {"method": "r²SCAN", "program": "dft", "energy_above_hull_meV_per_atom": 168, "magnetic_order": "antiferromagnetic"}, "notes_on_the_results": {"notes": ["By Löwdin's projections, Al's p orbital along the axis of Vzz holds 1.03 electrons, and the two across it 0.84 each on average. These counts move charge from anions to cations, so they compare only between sites with like neighbours, and to about 0.03 electron. In our tests an imbalance of under 0.2 electron followed the gradient poorly.", "At Mg and Co, a coarser mesh of k-points may change the gradient by up to a quarter, or by 0.04 × 10²¹ V/m² where it is small."]}, "run_times": {"this_property": ["r²SCAN single point with electric field gradients, 2 runs (8 atoms, spin-polarised): 22 s (1,694 k-points) and 32 s (3,600 k-points) on 16 vCPUs (AMD EPYC).", "r²SCAN single point (8 atoms, 810 k-points, spin-polarised): 41 s on 4 vCPUs (AMD EPYC).", "Together these used 17 vCPU-minutes."]}}